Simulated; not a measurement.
{"formula": "GdGaO3", "space_group": "Pnma", "property": "phonon spectrum", "method": {"name": "harmonic phonons by finite displacements in r²SCAN", "program": "The DFT code for the forces and phonopy 4.13 for the interpolation, with our own scripts for the force constants and sums", "known_error": "In our tests of r²SCAN on magnetic insulators, mostly with a U, the highest optical frequency at Γ, without any longitudinal shift, was typically 1% from the measured one and at worst 35% (17 crystals), and the entropy, which lacks the spins' part, up to 22% too low (4)."}, "notes": ["The force constants are from frozen waves at 8 distinct wavevectors, on a superlattice that is at least 10 Å across.", "The LO–TO splitting is from Born charges and ε∞ found by perturbation theory with PBEsol, on the crystal as relaxed in PBEsol, so the longitudinal modes and the highest frequency are less sure than the rest.", "The sums over the modes are given whether or not the crystal survives to each temperature, and leave out anharmonicity, thermal expansion and the spins' part.", "An instability between the calculated wavevectors could be missed, as could a weak one to a uniform strain.", "The Debye temperature is that of a Debye spectrum with the same mean frequency, and can lie far from the usual one, which rests on the sound waves.", "The dispersion's lines are in the reciprocal axes of the conventional cell, and run from Γ up to the wave that doubles the primitive cell. A point with * is interpolated, which is least sure for the lowest branches, and can make a real mode imaginary. At ζ = 0 the longitudinal modes have their shift for that direction.", "Wavevectors q are in the reciprocal axes of the conventional cell.", "The remaining notes are on the crystal's structure and ground state.", "The gap in r²SCAN is typically 20 to 30% too narrow, by our tests.", "r²SCAN can choose the wrong magnetic order, or give one to a crystal that really has none."], "caution": "The crystal's structure or ground state is in some doubt; see the notes after the results.", "structure": {"cell": {"a": 5.539, "b": 7.613, "c": 5.322}, "sites": [["Gd", "4c", 0.0604, 0.25, 0.4845], ["Ga", "4a", 0, 0, 0], ["O", "4c", 0.4715, 0.25, 0.5965], ["O", "8d", 0.2009, 0.5502, 0.7005]], "relaxed_in": "r²SCAN", "starting_structure": "a calculated one from the Materials Project"}, "values": {"has_imaginary_modes": false, "highest_frequency_cm-1": 678, "optical_frequencies_at_gamma_cm-1": [90, 108, 110, 110, 117, 135, 143, 158, 160, 161, 164, 171, 172, 183, 192, 240, 244, 247, 253, 254, 264, 283, 285, 288, 291, 293, 301, 316, 320, 332, 339, 345, 356, 357, 367, 374, 381, 395, 395, 397, 400, 441, 476, 482, 489, 500, 537, 537, 539, 544, 561, 564, 578, 590, 623, 649, 678], "frequencies_at_zone_boundary_cm-1": {"q = (1/2, 0, 1/2)": [70, 70, 94, 94, 96, 96, 108, 108, 110, 110, 160, 160, 164, 164, 176, 176, 193, 193, 239, 239, 253, 253, 257, 257, 276, 276, 285, 285, 322, 322, 323, 323, 329, 329, 382, 382, 390, 390, 404, 404, 405, 405, 424, 424, 431, 431, 519, 519, 536, 536, 546, 546, 572, 572, 574, 574, 621, 621, 656, 656], "q = (0, 1/2, 0)": [71, 71, 77, 77, 107, 107, 116, 116, 130, 130, 137, 137, 170, 170, 172, 172, 217, 217, 226, 226, 250, 250, 262, 262, 285, 285, 287, 287, 305, 305, 321, 321, 324, 324, 348, 348, 378, 378, 389, 389, 393, 393, 462, 462, 469, 469, 479, 479, 524, 524, 536, 536, 554, 554, 574, 574, 635, 635, 670, 670], "q = (1/2, 0, 0)": [80, 80, 92, 92, 104, 104, 110, 110, 124, 124, 128, 128, 164, 164, 204, 204, 221, 221, 224, 224, 237, 237, 263, 263, 264, 264, 283, 283, 314, 314, 317, 317, 341, 341, 353, 353, 361, 361, 408, 408, 430, 430, 445, 445, 477, 477, 491, 491, 520, 520, 533, 533, 557, 557, 568, 568, 643, 643, 662, 662], "q = (1/2, 1/2, 0)": [81, 81, 81, 81, 98, 98, 98, 98, 127, 127, 127, 127, 206, 206, 206, 206, 223, 223, 223, 223, 239, 239, 239, 239, 273, 273, 273, 273, 308, 308, 308, 308, 346, 346, 346, 346, 401, 401, 401, 401, 427, 427, 427, 427, 505, 505, 505, 505, 517, 517, 517, 517, 542, 542, 542, 542, 661, 661, 661, 661], "q = (0, 0, 1/2)": [84, 84, 86, 86, 89, 89, 112, 112, 120, 120, 143, 143, 170, 170, 208, 208, 213, 213, 224, 224, 246, 246, 246, 246, 277, 277, 289, 289, 308, 308, 310, 310, 335, 335, 364, 364, 371, 371, 403, 403, 406, 406, 426, 426, 457, 457, 487, 487, 506, 506, 553, 553, 566, 566, 569, 569, 644, 644, 668, 668], "q = (1/2, 1/2, 1/2)": [85, 85, 85, 85, 98, 98, 98, 98, 127, 127, 127, 127, 180, 180, 180, 180, 234, 234, 234, 234, 246, 246, 246, 246, 278, 278, 278, 278, 322, 322, 322, 322, 349, 349, 349, 349, 383, 383, 383, 383, 426, 426, 426, 426, 488, 488, 488, 488, 539, 539, 539, 539, 556, 556, 556, 556, 651, 651, 651, 651], "q = (0, 1/2, 1/2)": [86, 86, 94, 94, 99, 99, 105, 105, 112, 112, 122, 122, 208, 208, 216, 216, 217, 217, 220, 220, 230, 230, 237, 237, 277, 277, 292, 292, 294, 294, 304, 304, 336, 336, 359, 359, 381, 381, 406, 406, 408, 408, 414, 414, 485, 485, 503, 503, 510, 510, 517, 517, 549, 549, 570, 570, 661, 661, 665, 665]}, "dispersion_cm-1": {"(ζ, 0, 0)": {"ζ = 0": [0, 0, 0, 90, 108, 110, 110, 117, 135, 143, 158, 160, 161, 164, 171, 172, 187, 192, 244, 247, 249, 253, 254, 264, 283, 285, 288, 291, 293, 316, 320, 332, 339, 345, 356, 357, 367, 374, 381, 395, 395, 397, 400, 425, 476, 482, 489, 500, 514, 537, 537, 539, 559, 564, 578, 590, 623, 624, 649, 678], "ζ = 1/4*": [45, 56, 75, 94, 101, 113, 116, 118, 123, 127, 139, 142, 166, 168, 182, 188, 198, 199, 238, 245, 249, 252, 255, 264, 275, 278, 279, 287, 299, 313, 319, 331, 338, 347, 349, 360, 365, 373, 379, 408, 412, 415, 427, 442, 465, 467, 492, 508, 515, 520, 532, 549, 559, 561, 575, 575, 630, 640, 649, 674], "ζ = 1/2": [80, 80, 92, 92, 104, 104, 110, 110, 124, 124, 128, 128, 164, 164, 204, 204, 221, 221, 224, 224, 237, 237, 263, 263, 264, 264, 283, 283, 314, 314, 317, 317, 341, 341, 353, 353, 361, 361, 408, 408, 430, 430, 445, 445, 477, 477, 491, 491, 520, 520, 533, 533, 557, 557, 568, 568, 643, 643, 662, 662]}, "(0, ζ, 0)": {"ζ = 0": [0, 0, 0, 90, 108, 110, 110, 117, 135, 143, 158, 160, 162, 164, 172, 183, 192, 193, 240, 244, 247, 253, 254, 278, 283, 285, 288, 293, 301, 316, 316, 320, 332, 339, 345, 356, 367, 374, 381, 395, 395, 397, 400, 441, 476, 482, 489, 500, 516, 537, 539, 544, 544, 561, 564, 590, 623, 630, 649, 678], "ζ = 1/4*": [38, 42, 64, 90, 100, 107, 110, 120, 132, 134, 151, 151, 165, 168, 172, 180, 202, 203, 233, 242, 247, 252, 257, 275, 275, 281, 287, 302, 306, 310, 312, 320, 328, 330, 349, 360, 361, 381, 382, 392, 395, 398, 421, 447, 476, 480, 480, 508, 518, 525, 538, 542, 547, 559, 563, 585, 629, 633, 658, 676], "ζ = 1/2": [71, 71, 77, 77, 107, 107, 116, 116, 130, 130, 137, 137, 170, 170, 172, 172, 217, 217, 226, 226, 250, 250, 262, 262, 285, 285, 287, 287, 305, 305, 321, 321, 324, 324, 348, 348, 378, 378, 389, 389, 393, 393, 462, 462, 469, 469, 479, 479, 524, 524, 536, 536, 554, 554, 574, 574, 635, 635, 670, 670]}, "(0, 0, ζ)": {"ζ = 0": [0, 0, 0, 90, 108, 110, 110, 117, 135, 143, 158, 160, 161, 164, 171, 183, 187, 192, 240, 244, 253, 254, 258, 264, 285, 288, 291, 293, 301, 312, 320, 332, 339, 341, 345, 357, 367, 367, 374, 381, 395, 395, 400, 441, 476, 482, 489, 496, 537, 537, 539, 544, 561, 564, 567, 578, 623, 625, 649, 678], "ζ = 1/4*": [46, 53, 90, 91, 96, 106, 112, 118, 125, 127, 128, 154, 164, 178, 182, 184, 198, 208, 236, 237, 244, 256, 262, 269, 273, 283, 284, 292, 302, 309, 313, 325, 327, 355, 355, 360, 364, 370, 378, 384, 406, 412, 423, 426, 455, 460, 475, 510, 527, 529, 546, 550, 559, 560, 568, 574, 633, 646, 649, 676], "ζ = 1/2": [84, 84, 86, 86, 89, 89, 112, 112, 120, 120, 143, 143, 170, 170, 208, 208, 213, 213, 224, 224, 246, 246, 246, 246, 277, 277, 289, 289, 308, 308, 310, 310, 335, 335, 364, 364, 371, 371, 403, 403, 406, 406, 426, 426, 457, 457, 487, 487, 506, 506, 553, 553, 566, 566, 569, 569, 644, 644, 668, 668]}}, "density_of_states": {"bin_width_cm-1": 40, "percent_of_modes": [0, 3, 12, 5, 6, 8, 10, 8, 7, 7, 6, 5, 4, 9, 3, 1, 6]}, "mean_frequency_cm-1": 330, "mean_frequency_by_element_cm-1": {"Gd": 135, "Ga": 239, "O": 425}, "debye_temperature_of_the_mean_frequency_K": 633, "widest_gap_cm-1": 31, "branch_groups": [{"branches": 56, "range_cm-1": [0, 590], "kinetic_energy_percent": {"O": 57, "Gd": 21, "Ga": 21}}, {"branches": 4, "range_cm-1": [621, 678], "kinetic_energy_percent": {"O": 96}}], "zero_point_energy_meV_per_atom": 61.3, "vibrational_free_energy_meV_per_atom": {"50 K": 61, "100 K": 60, "200 K": 50, "298 K": 33, "600 K": -57, "1000 K": -233}, "vibrational_entropy_J_per_K_mol_atoms": {"50 K": 1.3, "100 K": 5.0, "200 K": 13.3, "298 K": 20.4, "600 K": 35.7, "1000 K": 48.0}, "isochoric_heat_capacity_J_per_K_mol_atoms": {"50 K": 3.0, "100 K": 8.1, "200 K": 15.9, "298 K": 19.8, "600 K": 23.4, "1000 K": 24.4}, "isochoric_specific_heat_at_298_K_J_per_g_K": 0.36, "mean_on_site_force_constant_N_per_m": {"Gd": 222, "Ga": 270, "O": 188}, "rms_displacement_along_one_axis_at_298_K_Å": {"Gd": 0.066, "Ga": 0.06, "O": 0.073}, "rms_displacement_along_one_axis_at_0_K_Å": {"Gd": 0.031, "Ga": 0.035, "O": 0.054}, "rms_displacement_by_axis_at_298_K_Å": {"Gd": {"a": 0.064, "b": 0.066, "c": 0.067}, "Ga": {"a": 0.061, "b": 0.058, "c": 0.06}, "O": {"a": 0.074, "b": 0.074, "c": 0.073}}}, "ground_state": {"method": "r²SCAN", "program": "dft", "energy_above_hull_meV_per_atom": 24, "magnetic_order": "antiferromagnetic"}, "notes_on_the_results": {"notes": ["The optical frequencies at Γ are without the shift of the longitudinal modes, which takes none above the highest.", "The zone's boundary is listed only where a wave doubles the cell. The softest mode there has 83% of its kinetic energy on Gd. Gd moves furthest.", "The forces are those of its calculated antiferromagnetic order at 0 K.", "The remaining notes are on the crystal's structure and ground state.", "Learned potentials relaxed some other structures of this formula and put them higher, and DFT didn't calculate them, so one may still be lower."]}, "run_times": {"this_property": ["r²SCAN single point (20 atoms, 64 k-points, spin-polarised): 3.4 min on 4 vCPUs (Intel Xeon).", "r²SCAN single point, 80 runs (spin-polarised): from 38 s (20 atoms, 64 k-points) to 4.1 min (40 atoms, 32 k-points) on 16 vCPUs, summing to 3.0 h.", "PBEsol single point (20 atoms, 36 k-points, spin-polarised): 36 s on 4 vCPUs (Intel Xeon).", "PBEsol single point (20 atoms, 200 k-points, spin-polarised): 32 s on 16 vCPUs (Intel Xeon).", "PBEsol relaxation (20 atoms, 36 k-points, spin-polarised, 6 steps): 3.6 min on 4 vCPUs (AMD EPYC).", "PBEsol single point with band energies, 4 runs (20 atoms, 200 k-points, spin-polarised): from 21 s (bands at 27 k-points) to 60 s (bands at 10 k-points) on 16 vCPUs (AMD EPYC), summing to 2.9 min.", "PBEsol DFPT permittivity and Born charges with their ground state (20 atoms, 54 k-points, 192-point k-mesh for the field's response in a reduced basis, spin-polarised): 2.0 min on 16 vCPUs (AMD EPYC).", "phonopy, phonon spectrum and thermal properties from given force constants (20 atoms): 4 s on 4 vCPUs (AMD EPYC).", "phonopy, phonon density of states from given force constants (20 atoms): 2 s on 4 vCPUs (AMD EPYC).", "phonopy, phonon dispersion from given force constants (20 atoms): 1 s on 4 vCPUs (AMD EPYC).", "Together these used 49 vCPU-hours."]}}